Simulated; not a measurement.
{"formula": "LaRh3BP", "space_group": "Cmcm", "property": "electric field gradients and quadrupole couplings", "method": {"name": "r²SCAN", "program": "dft", "known_error": "In our tests on 74 crystals, 83 quadrupole couplings of various elements lay typically 10% from the measured ones, and within 25% four times in five, though small ones can be far off."}, "notes": ["The gradients are for atoms at rest. Vzz is the tensor's principal value of largest size. A coupling is the size of eQVzz/h, for the isotope's tabulated quadrupole moment Q (Stone, IAEA, INDC(NDS)-0833, 2021). A site's number counts its element's sites in the structure's order."], "caution": "Some of these results are doubtful; see the notes after them.", "structure": {"cell": {"a": 5.68, "b": 12.035, "c": 5.729}, "sites": [["La", "4c", 0, 0.241, 0.25], ["Rh", "4c", 0, 0.7025, 0.25], ["Rh", "8e", 0.2476, 0, 0], ["B", "4c", 0, 0.5309, 0.25], ["P", "4c", 0, 0.8915, 0.25]], "relaxed_in": "r²SCAN", "starting_structure": "a calculated one from the Alexandria database"}, "values": {"sites": {"La": {"Vzz_1e21_V_per_m2": -6.12, "asymmetry": 0.79, "isotope": "139La", "quadrupole_coupling_size_MHz": 30.5, "highest_NQR_line_MHz": 6.1}, "Rh1": {"Vzz_1e21_V_per_m2": -19.8, "asymmetry": 0.25}, "Rh2": {"Vzz_1e21_V_per_m2": -3.04, "asymmetry": 0.55}, "B": {"Vzz_1e21_V_per_m2": 0.45, "asymmetry": 0.42, "Vzz_axis": "along b (towards a neighbouring Rh)", "isotope": "11B", "quadrupole_coupling_size_MHz": 0.44, "highest_NQR_line_MHz": 0.226}, "P": {"Vzz_1e21_V_per_m2": -5.29, "asymmetry": 0.26}}}, "ground_state": {"method": "r²SCAN", "program": "dft", "energy_above_hull_meV_per_atom": 79, "magnetic_order": "none"}, "notes_on_the_results": {"notes": ["By Löwdin's projections, B's p orbital along the axis of Vzz holds 0.82 electrons, and the two across it 0.83 each on average. These counts move charge from anions to cations, so they compare only between sites with like neighbours, and to about 0.03 electron. In our tests an imbalance of under 0.2 electron followed the gradient poorly.", "At La, Rh1, Rh2 and P, a coarser mesh of k-points may change the gradient by up to a quarter, or by 0.04 × 10²¹ V/m² where it is small."]}, "run_times": {"this_property": ["r²SCAN single point with electric field gradients, 2 runs (12 atoms): 10 s (480 k-points) and 31 s (972 k-points) on 16 vCPUs.", "r²SCAN single point (12 atoms, 480 k-points): 18 s on 16 vCPUs (Intel Xeon).", "Together these used 16 vCPU-minutes."]}}